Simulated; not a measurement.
{"material": "amorphous Ge₃₄Te₅₆.₁Se₉.₉", "family": "chalcogenide glasses", "design": {"Ge": 34, "As": 0, "Sb": 0, "Si": 0, "Ga": 0, "chalcogens": {"Te": 85, "Se": 15}}, "nominal_atomic_percent": {"Ge": 34, "Te": 56.1, "Se": 9.9}, "method": "A learned potential (a NEP fitted to r²SCAN-D3) cooled 16 melts of about 400 atoms from 1400 K at 0.5 K/ps in LAMMPS. The melts were cooled under 0.1 GPa, which was then released. The densities and neighbours are the potential's, at 300 K, over the 16 that stayed amorphous. The mean coordination counts an atom's neighbours, which lie within 1.18 times the sum of the covalent radii. The neighbours are counted in the same way. The rest are means over small cells, which the potential quenched faster. r²SCAN-D3 in the DFT code relaxed the atoms without spin, in a cell whose volume the potential had set, and HSE06 was run on the result. A gap lies between a cell's highest filled and lowest empty levels at Γ. The gap without tail states leaves about four orbitals per hundred atoms out of each band. The formation energy is from the elements' crystals, with no correction. The quench is many orders of magnitude faster than any real melt's, and the glass has no hydrogen or pores, so a deposited film may be denser or lighter. This composition may crystallise or unmix when it is really melted. In tests r²SCAN-D3 lowered the potential's resting cells by 20 to 75 meV/atom, so the potential's structures are approximate.", "check_against_measurements": {"summary": "This method's density was compared with 44 bulk chalcogenide glasses. It was 5% low on average and 12% low at worst, and a change between any two was off by 4.4% (root mean square). Between like glasses of one series it did no better than keeping the volume of an atom constant. The error follows the composition, for a reason that is unchecked. Ge–As–Se glasses with at most 25% Ge and at least 60% Se were 6 to 10% too light and GeS₂ 12%, while selenides with 33 to 40% Ge were within 2%, glasses with Ga within about 3%, and tellurides 0 to 5% too light. The number density is the same quantity over the known mean mass, so it has the same errors. No deposited film was compared, and nor was any gap, formation energy or coordination number.", "properties": {"density": {"bar": "met", "least_change_taken_as_resolved": "13%"}, "number density": {"bar": "met", "least_change_taken_as_resolved": "13%"}}}, "density_g_per_cm3": {"mean": 5.143, "standard_error": 0.007}, "atoms_per_nm3": {"mean": 29.754, "standard_error": 0.042}, "mean_coordination": {"mean": 2.775, "standard_error": 0.008}, "formation_energy_ev_per_atom": {"mean": 0.023, "standard_error": 0.004}, "r2scan_gap_ev": {"mean": 0.488, "standard_error": 0.04}, "r2scan_gap_without_tail_states_ev": {"mean": 0.977, "standard_error": 0.021}, "hse06_gap_ev": {"mean": 0.74, "standard_error": 0.069}, "hse06_gap_without_tail_states_ev": {"mean": 1.318, "standard_error": 0.025}, "each_glass_density_g_per_cm3": [5.109, 5.163, 5.118, 5.114, 5.177, 5.171, 5.131, 5.112, 5.11, 5.142, 5.204, 5.124, 5.147, 5.125, 5.167, 5.173], "neighbours": {"Ge": {"Ge": {"number": 0.306, "distance_angstrom": 2.551}, "Se": {"number": 0.603, "distance_angstrom": 2.438}, "Te": {"number": 2.909, "distance_angstrom": 2.688}}, "Se": {"Ge": {"number": 2.071, "distance_angstrom": 2.438}, "Te": {"number": 0.024, "distance_angstrom": 2.639}}, "Te": {"Ge": {"number": 1.763, "distance_angstrom": 2.688}, "Se": {"number": 0.004, "distance_angstrom": 2.639}, "Te": {"number": 0.496, "distance_angstrom": 2.871}}}, "small_cells": {"asked": 6, "relaxed": 6, "with_hse06": 6, "whose_relaxation_ended_early": 0, "with_crystalline_order": 0}, "run_times": ["a learned potential's quench at 0.5 K/ps in LAMMPS, 4 melts to a run, 4 runs (399 to 401 atoms): 4,118 to 7,429 s each on 4 vCPUs (AMD EPYC, Intel Xeon).", "a learned potential's quench of 6 small cells in LAMMPS (80 atoms): 172 s on 4 vCPUs (AMD EPYC).", "r²SCAN-D3 relaxation, 6 runs (79 to 82 atoms): 174 to 357 s each on 16 vCPUs (AMD EPYC, Intel Xeon).", "r²SCAN-D3 single point, 6 runs (79 to 82 atoms): 8 to 36 s each on 16 vCPUs (AMD EPYC, Intel Xeon).", "HSE06 single point, 6 runs (79 to 82 atoms): 26 to 83 s each on 16 vCPUs (AMD EPYC, Intel Xeon)."]}